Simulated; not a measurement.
{"material": "amorphous Zn₀.₇Sc₀.₃O₁.₁₅ on 4H-SiC", "family": "amorphous insulators on GaN and silicon carbide", "design": {"channel": "4H-SiC", "host": "Zn", "guest": "Sc", "share": 0.3, "nitrogen": 0}, "what": "one cell of amorphous Zn₀.₇Sc₀.₃O₁.₁₅", "formula": "Sc18Zn42O69", "method": "Quenched from the melt with the learned potential PET-MAD, which also gave the vibrations, and relaxed with its cell in r²SCAN (our DFT code). The gap with vibrations is from one snapshot, so its difference from the gap at rest is noisy. A gap is at Γ. It passes over one filled level for every 20 anions, and up to as many empty ones that are spread over fewer than ten atoms. The optical permittivity is from r²SCAN in VASP.", "check_against_measurements": {"summary": "Barriers for holes were compared with 18 photoemission values from three groups, mostly of simple oxides on GaN. A change of insulator within one group's values was 0.63 eV off, against 1.03 eV for predicting no change, but among the metal oxides alone it was hardly better than predicting no change. Barriers for electrons failed the same check (1.6 eV off, no better than no change), and oxynitrides, the interface's own dipole and the other properties are unchecked.", "properties": {"barrier for holes": {"bar": "missed, with an error in a change of 0.63 eV, where 0.5 was allowed and predicting no change gives 1.03", "least_change_taken_as_resolved": "0.65 eV"}}, "failed": {"barrier for electrons": "an error in a change of 1.63 eV, against a bar of 0.50 and 1.60 for predicting no change"}}, "known_limit": "Against 12 measured cases on GaN and SiC, ten of this method's conduction edges were within about 0.8 eV, as often high as low. MgO's was about 3 eV too low, and that of an oxide of Al and Ti 1.5 eV too high. So a change in the barrier for electrons between insulators was no better than predicting none.", "caveats": ["By our own rule, a cell is partly crystallised if its cations' strongest Bragg peak is over half a perfect crystal's. Glassy ones have 0.15 to 0.4 of it, and some lie between.", "The hybrid's gaps of these glasses can miss those of real films by about 2 eV either way. Silica's is 9.9 eV against a measured 8.9 (Afanas'ev and Stesmans, 2000), and MgO's barriers on GaN are 2.3 eV for holes and 0.1 for electrons, against a measured 1.2 and 2.8 (Supardan and colleagues, 2019)."], "quench_ps": 15.6, "partly_crystallised": false, "density_g_cm3": 4.882, "optical_permittivity_zz": 4.066, "gap_ev": {"r2scan": 2.38, "hse06": 3.563, "dielectric_dependent_pbe0": 4.253, "dielectric_dependent_pbe0_with_vibrations": 3.989}, "cations": {"Sc": {"anions_around": 5.611, "median_bond_angstrom": 2.097}, "Zn": {"anions_around": 4.071, "median_bond_angstrom": 1.986}}, "largest_force_left_ev_angstrom": 0.038, "structure_from_learned_potential": {"lattice_angstrom": [[11.652, 0.0, 0.0], [0.0, 11.652, 0.0], [0.0, 0.0, 11.652]], "sites_fractional": [["O", 0.3274, 0.8697, 0.8989], ["O", 0.82, 0.0083, 0.4085], ["O", 0.5395, 0.7476, 0.2717], ["Zn", 0.3142, 0.1941, 0.0908], ["O", 0.8531, 0.468, 0.4151], ["Zn", 0.5406, 0.7679, 0.0975], ["O", 0.2762, 0.2301, 0.2619], ["O", 0.806, 0.6629, 0.5263], ["Zn", 0.0987, 0.7849, 0.6279], ["O", 0.2206, 0.2633, 0.9761], ["O", 0.6709, 0.3836, 0.5794], ["O", 0.5801, 0.5828, 0.4207], ["O", 0.3073, 0.6952, 0.0836], ["O", 0.4476, 0.3148, 0.819], ["Zn", 0.8113, 0.3123, 0.0236], ["O", 0.7756, 0.9746, 0.762], ["O", 0.3174, 0.1165, 0.7778], ["Zn", 0.1733, 0.4357, 0.9812], ["O", 0.8117, 0.4182, 0.7479], ["Zn", 0.8881, 0.5668, 0.1112], ["Zn", 0.2837, 0.2744, 0.822], ["Zn", 0.5646, 0.8844, 0.3689], ["O", 0.0031, 0.2906, 0.3213], ["Zn", 0.2656, 0.7077, 0.8617], ["Zn", 0.741, 0.1194, 0.8526], ["Sc", 0.7375, 0.2202, 0.5947], ["Zn", 0.0968, 0.9947, 0.5119], ["Zn", 0.8502, 0.0811, 0.0761], ["Sc", 0.9189, 0.1302, 0.3486], ["O", 0.1726, 0.8151, 0.4611], ["O", 0.1483, 0.82, 0.1998], ["Sc", 0.1262, 0.4841, 0.6899], ["Sc", 0.6265, 0.6866, 0.548], ["Sc", 0.6299, 0.5861, 0.252], ["O", 0.0729, 0.0344, 0.3392], ["Zn", 0.3383, 0.367, 0.5232], ["O", 0.035, 0.5622, 0.8071], ["Zn", 0.3934, 0.489, 0.7975], ["Zn", 0.6441, 0.9621, 0.6514], ["Sc", 0.1674, 0.6406, 0.1814], ["O", 0.1285, 0.9297, 0.0088], ["O", 0.4135, 0.4037, 0.1264], ["O", 0.3954, 0.2139, 0.5719], ["Zn", 0.3611, 0.078, 0.2861], ["O", 0.05, 0.5954, 0.3354], ["Sc", 0.2894, 0.8697, 0.0708], ["Zn", 0.3361, 0.637, 0.6176], ["O", 0.6082, 0.1088, 0.5687], ["Zn", 0.4897, 0.9005, 0.8881], ["Sc", 0.4914, 0.1595, 0.7226], ["Sc", 0.0399, 0.3323, 0.1514], ["Zn", 0.9266, 0.0215, 0.7019], ["O", 0.6456, 0.4063, 0.2713], ["O", 0.7035, 0.0252, 0.9972], ["Zn", 0.4848, 0.1276, 0.4613], ["Zn", 0.1585, 0.2273, 0.3819], ["Zn", 0.5832, 0.4168, 0.4461], ["O", 0.6453, 0.5904, 0.6831], ["Sc", 0.3003, 0.4144, 0.2763], ["Sc", 0.2299, 0.9659, 0.7923], ["O", 0.9775, 0.9024, 0.5928], ["O", 0.9961, 0.4304, 0.588], ["O", 0.6588, 0.8576, 0.5205], ["O", 0.1989, 0.3906, 0.425], ["Zn", 0.1783, 0.6432, 0.4331], ["Zn", 0.9601, 0.6692, 0.9016], ["O", 0.7886, 0.6326, 0.2282], ["O", 0.6099, 0.7845, 0.9158], ["O", 0.048, 0.168, 0.0958], ["Zn", 0.0219, 0.2647, 0.6336], ["Zn", 0.8133, 0.905, 0.2644], ["Sc", 0.6438, 0.4038, 0.7761], ["Zn", 0.69, 0.1068, 0.341], ["O", 0.8794, 0.4014, 0.1496], ["O", 0.5608, 0.6033, 0.0935], ["O", 0.658, 0.9575, 0.2457], ["Zn", 0.0336, 0.4373, 0.4202], ["Zn", 0.257, 0.1358, 0.6194], ["O", 0.1658, 0.4547, 0.1567], ["O", 0.1364, 0.805, 0.7898], ["Sc", 0.8847, 0.637, 0.3702], ["O", 0.4358, 0.3802, 0.3849], ["Zn", 0.3992, 0.5549, 0.0468], ["O", 0.6536, 0.2248, 0.76], ["O", 0.4205, 0.9752, 0.4059], ["Zn", 0.5144, 0.3064, 0.2282], ["Zn", 0.4278, 0.6666, 0.3662], ["O", 0.8906, 0.1716, 0.6477], ["O", 0.2801, 0.0289, 0.1521], ["Zn", 0.0003, 0.8175, 0.086], ["O", 0.239, 0.9639, 0.6168], ["Zn", 0.0679, 0.8519, 0.3393], ["O", 0.164, 0.6321, 0.5979], ["O", 0.3102, 0.4651, 0.6529], ["Sc", 0.1037, 0.0209, 0.1592], ["O", 0.8746, 0.1823, 0.9381], ["O", 0.5398, 0.5155, 0.876], ["Zn", 0.328, 0.8737, 0.504], ["Zn", 0.8357, 0.8649, 0.5039], ["O", 0.6707, 0.3643, 0.9639], ["O", 0.5273, 0.9982, 0.7651], ["O", 0.2802, 0.5366, 0.9151], ["O", 0.9112, 0.8063, 0.3561], ["O", 0.1197, 0.1651, 0.532], ["O", 0.4826, 0.1836, 0.0691], ["O", 0.0655, 0.0532, 0.8075], ["O", 0.0263, 0.6534, 0.0716], ["Zn", 0.5619, 0.6698, 0.8058], ["Sc", 0.5767, 0.0438, 0.1126], ["O", 0.7833, 0.2307, 0.4254], ["Zn", 0.0252, 0.9064, 0.8764], ["Sc", 0.0549, 0.2067, 0.913], ["O", 0.5303, 0.1519, 0.2959], ["Sc", 0.8159, 0.4956, 0.5918], ["O", 0.1259, 0.3089, 0.7619], ["O", 0.0157, 0.3711, 0.9717], ["O", 0.2908, 0.5954, 0.3141], ["Zn", 0.9182, 0.4516, 0.8629], ["O", 0.9291, 0.9542, 0.1528], ["O", 0.8263, 0.5673, 0.9558], ["Zn", 0.7468, 0.8773, 0.9011], ["O", 0.9009, 0.8197, 0.9325], ["Zn", 0.6686, 0.5378, 0.9851], ["Sc", 0.8042, 0.3492, 0.3003], ["O", 0.3986, 0.6739, 0.7642], ["O", 0.8082, 0.1742, 0.2131], ["Zn", 0.5067, 0.3248, 0.9826], ["O", 0.4733, 0.914, 0.0709], ["O", 0.4268, 0.7362, 0.519]]}, "structure_after_r2scan": {"lattice_angstrom": [[11.496, 0.117, 0.027], [0.117, 11.773, 0.093], [0.027, 0.093, 11.712]], "sites_fractional": [["O", 0.3273, 0.8695, 0.8987], ["O", 0.8185, 0.0112, 0.4078], ["O", 0.5383, 0.7497, 0.2702], ["Zn", 0.312, 0.1895, 0.091], ["O", 0.8518, 0.4694, 0.416], ["Zn", 0.5441, 0.7646, 0.094], ["O", 0.2738, 0.2312, 0.2595], ["O", 0.8052, 0.6628, 0.526], ["Zn", 0.0985, 0.7851, 0.629], ["O", 0.2199, 0.2644, 0.9774], ["O", 0.6697, 0.3835, 0.5818], ["O", 0.5816, 0.5844, 0.4204], ["O", 0.3049, 0.6936, 0.0786], ["O", 0.4482, 0.3149, 0.8202], ["Zn", 0.8128, 0.3099, 0.0284], ["O", 0.7774, 0.9762, 0.7607], ["O", 0.3154, 0.1179, 0.7778], ["Zn", 0.1722, 0.4366, 0.9812], ["O", 0.8109, 0.4189, 0.7499], ["Zn", 0.8876, 0.5651, 0.1113], ["Zn", 0.284, 0.2742, 0.8233], ["Zn", 0.5637, 0.885, 0.3654], ["O", 0.0026, 0.2903, 0.3208], ["Zn", 0.2667, 0.7078, 0.8653], ["Zn", 0.7444, 0.1186, 0.8527], ["Sc", 0.7365, 0.22, 0.5926], ["Zn", 0.099, 0.9951, 0.5112], ["Zn", 0.8507, 0.0808, 0.076], ["Sc", 0.9197, 0.1311, 0.3506], ["O", 0.1745, 0.8152, 0.4624], ["O", 0.1487, 0.8177, 0.202], ["Sc", 0.1248, 0.4846, 0.6904], ["Sc", 0.6232, 0.6896, 0.5464], ["Sc", 0.6291, 0.5865, 0.2515], ["O", 0.0727, 0.0312, 0.3398], ["Zn", 0.3381, 0.3688, 0.5242], ["O", 0.0345, 0.5616, 0.8091], ["Zn", 0.3933, 0.4886, 0.7967], ["Zn", 0.6449, 0.9622, 0.6499], ["Sc", 0.1667, 0.6411, 0.1814], ["O", 0.1278, 0.9287, 0.0116], ["O", 0.416, 0.4021, 0.1282], ["O", 0.3939, 0.2152, 0.5724], ["Zn", 0.3603, 0.0796, 0.2863], ["O", 0.0512, 0.5955, 0.3372], ["Sc", 0.29, 0.8682, 0.0703], ["Zn", 0.335, 0.638, 0.6185], ["O", 0.6066, 0.1104, 0.572], ["Zn", 0.491, 0.8987, 0.8867], ["Sc", 0.4913, 0.1589, 0.7229], ["Sc", 0.0436, 0.3285, 0.1503], ["Zn", 0.93, 0.0227, 0.701], ["O", 0.6468, 0.41, 0.2722], ["O", 0.7061, 0.0233, 0.9955], ["Zn", 0.4852, 0.1297, 0.4616], ["Zn", 0.1597, 0.2293, 0.3833], ["Zn", 0.584, 0.4204, 0.4475], ["O", 0.6453, 0.5905, 0.6792], ["Sc", 0.2991, 0.4147, 0.276], ["Sc", 0.2324, 0.9664, 0.7889], ["O", 0.9776, 0.9042, 0.5917], ["O", 0.9953, 0.4322, 0.5891], ["O", 0.6572, 0.8591, 0.5198], ["O", 0.1983, 0.3892, 0.4245], ["Zn", 0.1775, 0.6456, 0.4338], ["Zn", 0.9589, 0.6685, 0.9033], ["O", 0.7886, 0.6335, 0.2278], ["O", 0.6129, 0.7813, 0.9125], ["O", 0.0499, 0.1657, 0.0953], ["Zn", 0.0216, 0.2678, 0.6333], ["Zn", 0.8137, 0.9082, 0.2674], ["Sc", 0.6427, 0.3988, 0.7775], ["Zn", 0.6899, 0.1097, 0.3337], ["O", 0.8807, 0.4006, 0.1497], ["O", 0.5597, 0.602, 0.0931], ["O", 0.6563, 0.9605, 0.245], ["Zn", 0.0328, 0.4385, 0.4214], ["Zn", 0.2554, 0.1374, 0.6197], ["O", 0.1651, 0.4553, 0.1562], ["O", 0.1386, 0.8068, 0.7885], ["Sc", 0.8831, 0.6381, 0.3707], ["O", 0.4371, 0.3818, 0.3853], ["Zn", 0.399, 0.5524, 0.0457], ["O", 0.6546, 0.2232, 0.7597], ["O", 0.421, 0.9792, 0.4071], ["Zn", 0.5172, 0.3106, 0.2346], ["Zn", 0.4269, 0.6674, 0.3654], ["O", 0.8924, 0.1724, 0.6453], ["O", 0.2816, 0.0261, 0.1539], ["Zn", 0.998, 0.817, 0.0875], ["O", 0.2418, 0.967, 0.6146], ["Zn", 0.0677, 0.8525, 0.3411], ["O", 0.1608, 0.6325, 0.598], ["O", 0.3118, 0.4675, 0.6517], ["Sc", 0.1035, 0.0181, 0.1606], ["O", 0.8756, 0.1821, 0.9395], ["O", 0.5411, 0.5148, 0.8737], ["Zn", 0.33, 0.8754, 0.5037], ["Zn", 0.8352, 0.8675, 0.5041], ["O", 0.67, 0.3608, 0.9662], ["O", 0.5261, 0.997, 0.7638], ["O", 0.2806, 0.5351, 0.9155], ["O", 0.9098, 0.806, 0.3588], ["O", 0.1173, 0.1647, 0.53], ["O", 0.4799, 0.1769, 0.0639], ["O", 0.0667, 0.0524, 0.8087], ["O", 0.0247, 0.6546, 0.0736], ["Zn", 0.5639, 0.6681, 0.8045], ["Sc", 0.5753, 0.0392, 0.1076], ["O", 0.7796, 0.2312, 0.4231], ["Zn", 0.0275, 0.9057, 0.878], ["Sc", 0.0558, 0.2055, 0.9135], ["O", 0.5281, 0.156, 0.297], ["Sc", 0.8113, 0.4977, 0.5936], ["O", 0.1254, 0.3094, 0.7614], ["O", 0.0152, 0.3686, 0.9722], ["O", 0.2915, 0.5941, 0.3142], ["Zn", 0.917, 0.4518, 0.8641], ["O", 0.9286, 0.9531, 0.1538], ["O", 0.8252, 0.5666, 0.957], ["Zn", 0.7473, 0.8783, 0.8991], ["O", 0.9027, 0.8192, 0.9337], ["Zn", 0.6669, 0.5325, 0.9849], ["Sc", 0.808, 0.3517, 0.3028], ["O", 0.3975, 0.6734, 0.7634], ["O", 0.8111, 0.1749, 0.2121], ["Zn", 0.5053, 0.32, 0.9854], ["O", 0.4754, 0.9097, 0.0673], ["O", 0.4264, 0.7355, 0.5175]]}, "run_times": ["r²SCAN and HSE06 on the channel's crystal in our DFT code (8 atoms): 8 s on 16 vCPUs (Intel Xeon).", "melt, quench and vibrations of the glass with PET-MAD, 6 runs (129 atoms): 2,349 to 2,525 s each on 4 vCPUs (AMD EPYC).", "r²SCAN relaxation of the glass in our DFT code, 6 runs (129 atoms): 140 to 908 s each on 16 vCPUs (AMD EPYC, Intel Xeon).", "levels of the glass in our DFT code, once with HSE06 and twice with dielectric-dependent PBE0, 6 runs (129 atoms): 448 to 1,075 s each on 16 vCPUs (AMD EPYC, Intel Xeon).", "melt and quench of the insulator on the channel with PET-MAD, 10 runs (296 atoms): 788 to 2,627 s each on 16 vCPUs (AMD EPYC, Intel Xeon).", "r²SCAN relaxation of the stack in our DFT code, 10 runs (392 atoms): 225 to 623 s each on 16 vCPUs (AMD EPYC, Intel Xeon)."]}